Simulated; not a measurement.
{"formula": "GaPO4", "space_group": "P2_1", "property": "spin–orbit splittings at the band edges", "method": {"name": "r²SCAN with spin–orbit coupling", "program": "dft", "known_error": "In our tests on 11 semiconductors with no atom heavier than tellurium, r²SCAN's split-off energies were typically 5% under the measured ones (in Carrier and Wei, arXiv:cond-mat/0403409), while its gaps are usually too narrow, and its spin splittings have had only one test against measurement (Sakano et al., arXiv:1205.3005)."}, "notes": ["The bands, and so the gap, were made self-consistent with spin–orbit coupling, with no atom moved.", "Coordinates of k are in the reciprocal axes of the conventional cell.", "The remaining notes are on the crystal's structure and ground state.", "The gap in r²SCAN is typically 20 to 30% too narrow, by our tests."], "caution": "The crystal's structure or ground state is in some doubt; see the notes after the results.", "structure": {"cell": {"a": 4.901, "b": 8.32, "c": 5.043, "beta": 118.84}, "sites": [["Ga", "2a", 0.0583, 0, 0.3343], ["P", "2a", 0.2652, 0.6251, 0.316], ["O", "2a", 0.0722, 0.5022, 0.3836], ["O", "2a", 0.1271, 0.7916, 0.2869], ["O", "2a", 0.2591, 0.5747, 0.0204], ["O", "2a", 0.3951, 0.1273, 0.4309]], "relaxed_in": "r²SCAN", "starting_structure": "a calculated one from the Alexandria database"}, "values": {"r²SCAN_gap_without_the_coupling_eV": 5.4, "r²SCAN_gap_with_the_coupling_eV": 5.4, "valence_top_at": "near k = (0.18, 0, −0.57)", "conduction_bottom_at": "Γ", "valence_spin_splitting_meV": 4, "conduction_spin_splitting_meV": 0, "conduction_spin_splitting_coefficient_α_eV_Å": "under 0.05"}, "measured": ["Measured on GaPO4 (P3121): band gap 7.1 eV."], "ground_state": {"method": "r²SCAN", "program": "dft", "energy_above_hull_meV_per_atom": 22, "magnetic_order": "none"}, "notes_on_the_results": {"notes": ["Without the coupling, neither edge is a threefold level that lies clear of the other bands, so no split-off energy is given.", "Spins at the valence edge: the band's two branches lie 3.6 meV apart. The edge is a valley away from the k-points at which time reversal makes them meet, so it has no linear coefficient.", "Spins at the conduction edge: the band's two branches lie within 1 meV of each other. Near Γ they have no splitting that is linear in k, or one with a coefficient under 0.05 eV Å.", "The remaining notes are on the crystal's structure and ground state.", "The crystal lies 22 meV per atom above another structure of this formula, a measured one (COD 1518035) in space group P3_121."]}, "run_times": {"this_property": ["r²SCAN+SOC single point with band energies (12 atoms, 48 k-points, with a search for the band edges over many further k-points): 53 s on 16 vCPUs (Intel Xeon)."]}}